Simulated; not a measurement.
{"formula": "LaPtP", "space_group": "P-6m2", "property": "orbital make-up of the electronic states", "method": {"name": "r²SCAN, with Löwdin's projections of the states", "program": "our DFT code", "known_error": "In our tests on 61 crystals, our DFT code and VASP agreed within 0.05 eV on a centre and 1 point on a share nine times in ten, but another choice of orbitals often changes a share by 10 to 60% of itself, and typically moves a centre by 0.1 eV, or by 0.3 for an early metal's d and 0.7 for a metal's p."}, "notes": ["Our DFT code projects the states on free atoms' orbitals, made orthogonal by Löwdin's method, and our own script averages over energy, so counts and shares are approximate.", "A shell's centre is the mean energy of the middle 80% of its filled states, over all its element's atoms, and its marks are the means around their 10% and 90% points. Its count includes its share of the bonds, so a formally empty shell has one too.", "Energies are from the Fermi level, and states are counted down to −12 eV, or −17 for La 5d and P 3p. A shell may have gaps between its marks, so its centre is a mean and needn't be a level. Weight in a distant band can pull a mark far out, and the centre too.", "Densities of states are of both spins, and are converged to about 5%, except beside narrow peaks and in dips. Those at the Fermi level are averaged over about 0.1 eV, so beside a steep edge they take in its tail.", "The rest of the states lies in shells that aren't named, such as most elements' outer s, or in no orbital, as between the atoms. Most metals' empty p shells aren't projected on, so their neighbours' counts and shares take in part of that weight.", "The d shell of La is wide enough to take in part of the neighbours' states, so its weight in the filled states and at the Fermi level can be too high.", "The f shell of La is empty in the free atom, so its count is mixed in from other states, and its weight in the filled states and at the Fermi level depends much on the projection.", "These states are calculated without spin–orbit coupling, which would split Pt 5d."], "values": {"filled_shells": {"La 5d": {"electrons_per_atom": 2.0, "centre_eV": -3.24, "lower_mark_eV": null, "upper_mark_eV": -0.7}, "La 4f": {"electrons_per_atom": 0.2, "centre_eV": -2.29, "lower_mark_eV": -5.3, "upper_mark_eV": -0.5}, "Pt 5d": {"electrons_per_atom": 8.9, "centre_eV": -3.8, "lower_mark_eV": -5.6, "upper_mark_eV": -1.8}, "P 3p": {"electrons_per_atom": 3.7, "centre_eV": -3.71, "lower_mark_eV": -6.2, "upper_mark_eV": -1.0}}, "states_at_the_fermi_level_per_eV_per_atom": 0.4, "mean_states_per_eV_per_atom_in_ranges_from_the_fermi_level": {"−1.5 to 0 eV": 0.52, "−0.3 to 0 eV": 0.26, "0 to 0.3 eV": 0.44, "0 to 1.5 eV": 0.44}, "shares_at_the_fermi_level_percent": {"La 5d": 55, "P 3p": 12, "Pt 5d": 7, "La 4f": 5, "the rest": 21}, "states_at_the_fermi_level_per_eV_per_atom_of_its_element": {"La 5d": 0.66, "La 4f": 0.055, "Pt 5d": 0.087, "P 3p": 0.15}}, "structure": {"cell": {"a": 4.23, "c": 4.109}, "sites": [["La", "1a", 0, 0, 0], ["Pt", "1d", "1/3", "2/3", 0.5], ["P", "1f", "2/3", "1/3", 0.5]], "relaxed_in": "r²SCAN", "starting_structure": "a calculated one from the Alexandria database"}, "ground_state": {"method": "r²SCAN", "program": "our DFT code", "energy_above_hull_meV_per_atom": 0, "magnetic_order": "none"}, "notes_on_the_results": {"notes": ["Part of La 5d lies far down, among the s bands, which pull its lower mark down to −8.4 eV, so that isn't given as a value.", "Within 1.5 eV of the Fermi level the density of states, per eV and atom and averaged over about 0.1 eV, is highest (1.13) at the lower end of that range. Within 1.5 eV of the Fermi level it is lowest (0.038) at the upper end of that range."]}, "run_times": {"this_property": ["Our DFT code, r²SCAN single point with density of states (3 atoms, 900 k-points, 5,184-point k-mesh for the density of states): 20 s on 4 vCPUs (AMD EPYC)."]}}